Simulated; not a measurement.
{"formula": "K2AuSbBr6", "space_group": "P1", "property": "Mössbauer parameters", "of": {"nucleus": "197Au"}, "method": {"name": "r²SCAN+rVV10", "program": "dft", "known_error": "Those of linear gold(I) were 11 to 38% too small, and those of square-planar gold(III) up to 1.9 mm/s off, most of all where the measured one is near zero."}, "notes": ["Spin–orbit coupling is left out, which can move the gradients at and beside Au and Sb. In our tests it moved some heavy elements' by next to nothing, and Bi's in Bi₂Se₃ by over half.", "The remaining notes are on the crystal's structure and ground state.", "In our tests on compounds of Rh, Ir, Pd, Pt or Au with oxygen or a halogen, the gap in r²SCAN+rVV10 was typically 30 to 50% narrower than HSE06's, which may itself be too wide.", "With spin–orbit coupling a gap in r²SCAN+rVV10 is usually too narrow, so it needn't be nearer the real one than the gap without."], "caution": "The crystal's structure or ground state is in some doubt; see the notes after the results.", "values": {"sites": {"Au": {"isomer_shift_mm_per_s": null, "quadrupole_splitting_mm_per_s": -3.73, "Vzz_1e21_V_per_m2": -34.9, "asymmetry": 0.23, "Vzz_axis": "towards a neighbouring Br"}}}, "structure": {"cell": {"a": 7.855, "b": 7.8, "c": 7.711, "alpha": 59.28, "beta": 90.57, "gamma": 61.73}, "sites": [["K", "1a", 0, 0, 0], ["K", "1a", 0.4589, 0.0542, 0.3723], ["Au", "1a", 0.2204, 0.6146, 0.826], ["Sb", "1a", 0.6868, 0.5873, 0.1514], ["Br", "1a", 0.0191, 0.1139, 0.3504], ["Br", "1a", 0.3747, 0.0748, 0.9233], ["Br", "1a", 0.4557, 0.4772, 0.3775], ["Br", "1a", 0.5627, 0.5101, 0.8276], ["Br", "1a", 0.88, 0.6185, 0.407], ["Br", "1a", 0.868, 0.7722, 0.8098]], "relaxed_in": "r²SCAN+rVV10", "starting_structure": "a calculated one from the Alexandria database"}, "ground_state": {"method": "r²SCAN+rVV10", "program": "dft", "energy_above_hull_meV_per_atom": 66, "magnetic_order": "none"}, "notes_on_the_results": {"notes": ["The parameters are for atoms at rest. Velocities are for the γ ray of 77.3 keV. The splitting has the sign of eQVzz, for the ground level's tabulated quadrupole moment Q of +547 mb (Stone, IAEA, INDC(NDS)-0833, 2021).", "At Au the isomer shift comes out as +0.04 mm/s.", "By Löwdin's projections in the DFT code, Au's d orbitals hold 9.75 electrons, and dxy + dx²−y² − (dxz + dyz)/2 − dz² is +0.21, with z along the axis of Vzz. These counts move charge from anions to cations, so they compare only between sites with like neighbours, and to about 0.03 electron. A positive imbalance makes Vzz more positive, but uneven p orbitals, which aren't counted, often outweigh it.", "The isomer shift is against a source in Pt, from the density at the nucleus by a straight line that is fitted to the measured shifts of 12 sites. It misses those by nearly a fifth of their range, so the shift isn't given as a value.", "The remaining notes are on the crystal's structure and ground state.", "The crystal's relaxation moved far from the starting structure."]}, "run_times": {"this_property": ["r²SCAN+rVV10 single point with electric field gradients (10 atoms, 5×5×5 k-mesh): 87 s on 4 vCPUs (Intel Xeon).", "r²SCAN+rVV10 single point (10 atoms, 5×5×5 k-mesh): 11 s on 16 vCPUs (AMD EPYC).", "Together these used 8.7 vCPU-minutes."]}}